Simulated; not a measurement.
{"formula": "MgIn2I6", "space_group": "R3", "property": "Bader charges", "method": {"name": "r²SCAN+rVV10, with Bader's analysis of the density", "program": "our DFT code", "known_error": "In our tests on over 100 crystals, our DFT code's and VASP's mean charges of an element differed by 0.01 e in the median, and by about 0.3 e at most, in perchlorates, where our DFT code's match a calculation with all the electrons."}, "notes": ["Sites are numbered by element in the order of the structure's list, and are given only where an element's atoms differ by 0.05 e or more.", "A Bader charge is not an oxidation state: in a salt it's usually smaller, and in an alloy it also counts how the atoms share the space.", "Our own script averages the atoms' charges, and gives any maximum of the density on a bond between two like atoms of a non-metal or metalloid to those atoms.", "The values leave out spin–orbit coupling.", "The remaining notes are on the crystal's structure and ground state.", "The gap of a halide in r²SCAN+rVV10 is typically 25 to 35% too narrow, by our tests."], "structure": {"cell": {"a": 7.431, "c": 22.607}, "sites": [["Mg", "3a", 0, 0, 0], ["In", "3a", 0, 0, 0.3332], ["In", "3a", 0, 0, 0.5103], ["I", "9b", 0.0019, 0.3388, 0.7374], ["I", "9b", 0.0019, 0.6259, 0.5886]], "relaxed_in": "r²SCAN+rVV10", "starting_structure": "a calculated one from the Alexandria database"}, "values": {"mean_charges_e": {"Mg": 1.68, "In": 0.94, "I": -0.59}, "charges_of_unlike_sites_e": {"In1": 1.22, "In2": 0.66}, "mean_basin_volumes_Å3": {"Mg": 6.6, "In": 24.4, "I": 49.8}}, "ground_state": {"method": "r²SCAN+rVV10", "program": "our DFT code", "energy_above_hull_meV_per_atom": 51, "magnetic_order": "none"}, "run_times": {"this_property": ["Our DFT code, r²SCAN+rVV10 single point with Bader charges (9 atoms, 100 k-points): 86 s on 4 vCPUs (Intel Xeon)."]}}